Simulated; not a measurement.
{"formula": "Zr3Ni2PdZn3", "space_group": "P-62m", "property": "optical response and colour of a metal", "method": {"name": "r²SCAN", "program": "dft", "known_error": "In our tests on 21 metals, its reflectance near 633 nm missed the measured one by 4 percentage points in the median, but by 19 to 28 in copper, TiN and AuAl₂, and in an earlier test by 38 in VN."}, "notes": ["The spectrum is that of independent particles, without local fields or spin–orbit coupling. The free electrons' damping isn't calculated, but taken as 0.1 eV. The transitions between bands are smeared by 0.1 eV, and their lifetimes, which would smooth peaks and dips, are left out.", "A reflectance is a flat surface's at normal incidence, and the colour is that of its mirror reflection in daylight. They and ε are means over polarisations. The film is free-standing and has that mean ε, and the sunlight is AM1.5G. The sphere is far smaller than the wavelength, and a value for a range is a mean over photon energy. The dip is the lowest clear local minimum from 390 to 750 nm, and its place is only rough.", "The lowest plasmon is taken as the first energy at which ε₁ rises through zero with an ε₂ under 2, or under 5 if that zero is sharp. The strongest peak of energy loss can lie far higher. Over 8 eV ε₁ often grazes zero, so the plasmon can be many eV wide, and another zero could have counted. Its energy hasn't been tested against measurement."], "structure": {"cell": {"a": 6.993, "c": 3.402}, "sites": [["Zr", "3f", 0.4065, 0, 0], ["Ni", "2d", "1/3", "2/3", 0.5], ["Pd", "1a", 0, 0, 0], ["Zn", "3g", 0.7267, 0, 0.5]], "relaxed_in": "r²SCAN", "starting_structure": "a calculated one from the Open Quantum Materials Database"}, "values": {"unscreened_plasma_energy_of_free_electrons_eV": 3.68, "least_unscreened_plasma_energy_over_polarisations_eV": 3.05, "polarisation_of_plasmon_and_onset": "along c", "lowest_plasmon_eV": 14.19, "interband_onset_eV": null, "reflectance_percent": {"450 nm": 54, "550 nm": 57, "633 nm": 56, "650 nm": 55}, "permittivity_at_633_nm": {"ε1": 6.3, "ε2": 29}, "dip_in_reflectance": {"wavelength_nm": 740, "reflectance_percent": 44}, "interband_ε2": {"0.5 eV": 103, "0.75 eV": 38, "1 eV": 24, "1.25 eV": 19, "1.5 eV": 18, "2 eV": 28, "3 eV": 17, "5 eV": 7.9}, "colour_CIELAB": {"L*": 80, "a*": -1, "b*": 2, "C*": 2}, "sunlight_absorbed_by_an_opaque_piece_percent": 42, "daylight_through_a_10_nm_film_percent": 18, "width_of_hyperbolic_range_eV": 0.0, "absorption_of_a_small_sphere_in_water_um2_per_um3": {"400 to 700 nm": 13, "700 to 1350 nm": 6.4}, "mean_interband_ε2_from_800_to_2500_nm": 34}, "ground_state": {"method": "r²SCAN", "program": "dft", "energy_above_hull_meV_per_atom": 0, "magnetic_order": "none"}, "notes_on_the_results": {"notes": ["The free electrons' plasma energy is 3.68 eV (3.0 across c and 4.7 along c). The plasmon is given for light polarised along c, where the crystal conducts best. That polarisation's ε₁ first rises through zero at 1.61 eV, but with an ε₂ of 11 that is too damped to count as a plasmon. The lowest zero that is sharp, or has little loss, is the plasmon at 14.19 eV.", "Up to 8 eV, the mean ε₂ of the transitions between bands has a local peak of 28 at 2.0 eV. For light polarised along c, the ε₂ of the transitions between bands is already over 1 at 0.3 eV, the lowest energy that is looked at, so no onset is given. A clear window, in which it stays under 1 just above the plasmon, is looked for only where the plasmon lies under 5 eV.", "At 633 nm, depending on the polarisation, it reflects 59% across c and 51% along c, a contrast of 8 points.", "Between 0.5 and 5 eV, a small sphere of it in water absorbs with its most prominent peak at 1.60 eV, where its cross-section for each volume is 9.3 μm² per μm³ and ε is −0.88 + 11i for the polarisation that absorbs most. By 5 eV that cross-section has risen further, to 63. The sphere's plasmon needs ε₁ near −3.5 and a small ε₂.", "From 1.15 eV to 1.61 eV, ε₁ is negative for one polarisation and positive for another, and that is the widest of several such stretches. But to count as hyperbolic it has to be larger in size than ε₂ in both, and no such range is 0.05 eV wide. Within that stretch it comes nearest at 1.42 eV, where ε is 6.6 + 19i across c and −5.3 + 15i along c."]}, "run_times": {"this_property": ["r²SCAN single point with independent-particle optics (9 atoms, 637 k-points, 140 bands, k·p interpolation between the k-points): 1.9 min on 4 vCPUs (AMD EPYC)."]}}